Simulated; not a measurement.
{"series": "dissociative adsorption, as the site changes (reaction: PH₃(g) → PH₂* + H*; crystal: Si; face: (001)-2×1; cover of the other sites: none; site's atoms: Ge and Ge)", "what_changes": "the site", "about": "These values are gathered from the members' own records, and the series may have further members that aren't given here. A pair of members is compared in the methods that have both. The methods disagree on it if two put it in opposite orders, each by more than any stated margin, and it's otherwise too close to tell if one is within that margin. Signs are counted likewise. A percentage is null where the mean size is within the margin. Agreement between methods doesn't show that they're right.", "quantities": [{"quantity": "the barrier from the lowest earlier minimum on the surface to the saddle, in eV", "methods_and_checks": ["Plane-wave PAW DFT on slabs in the DFT code, with no zero-point terms. A learned potential proposed the structures, r²SCAN+rVV10 converged them, and any other method is a single point on those. This sort of step missed our check against measurements. Against 3 measured activation energies of hydrides' and HCl's sticking on Si(001) and Ge(001), with zero-point terms added and the lowest of our mechanisms for each, r²SCAN+rVV10 was off by 0.33 eV on average (98% of their mean size), and too low in each. On the same structures the error was 0.26 eV (77%) in HSE06-D3(BJ), 0.21 eV (62%) in rev-vdW-DF2, 0.19 eV (57%) in RPBE. An apparent activation energy of sticking is only a rough measure of the saddle's energy from the gas. RPBE has no dispersion term, so can put a state that dispersion binds, as it does a large adsorbed molecule, far too high. The methods' agreement is therefore also counted without it."], "members": [{"member": "at neighbouring atoms of two dimers in one row (bare Ge and bare Ge)", "note": "Its own record lists a doubt.", "r²SCAN+rVV10": 0.84, "HSE06-D3(BJ)": 0.97, "rev-vdW-DF2": 0.86, "RPBE": 0.9}, {"member": "at the two atoms of one dimer (bare Ge and bare Ge)", "note": "Its own record lists a doubt.", "r²SCAN+rVV10": 1.06, "HSE06-D3(BJ)": 1.19, "rev-vdW-DF2": 1.1, "RPBE": 1.1}], "agreement": {"margin": 0.03, "all methods but RPBE": {"on_each_member's_sign": {"agree": 2, "disagree": 0}, "on_each_pair's_order": {"agree": 1, "disagree": 0}}, "all methods": {"on_each_member's_sign": {"agree": 2, "disagree": 0}, "on_each_pair's_order": {"agree": 1, "disagree": 0}}, "HSE06-D3(BJ) against r²SCAN+rVV10": {"on_each_member's_sign": {"agree": 2, "disagree": 0}, "on_each_pair's_order": {"agree": 1, "disagree": 0}, "mean_difference": 0.13, "mean_absolute_difference_as_percent_of_the_mean_size": 13.7, "mean_absolute_difference_in_changes_between_members_as_percent_of_their_mean_size": 0.0}, "rev-vdW-DF2 against r²SCAN+rVV10": {"on_each_member's_sign": {"agree": 2, "disagree": 0}, "on_each_pair's_order": {"agree": 1, "disagree": 0}, "mean_difference": 0.03, "mean_absolute_difference_as_percent_of_the_mean_size": 3.2, "mean_absolute_difference_in_changes_between_members_as_percent_of_their_mean_size": 9.1}, "RPBE against r²SCAN+rVV10": {"on_each_member's_sign": {"agree": 2, "disagree": 0}, "on_each_pair's_order": {"agree": 1, "disagree": 0}, "mean_difference": 0.05, "mean_absolute_difference_as_percent_of_the_mean_size": 5.3, "mean_absolute_difference_in_changes_between_members_as_percent_of_their_mean_size": 9.1}}}, {"quantity": "the largest rise on the whole way from the reactants to the products, any desorption included, in eV", "methods_and_checks": ["Plane-wave PAW DFT on slabs in the DFT code, with no zero-point terms. A learned potential proposed the structures, r²SCAN+rVV10 converged them, and any other method is a single point on those. This sort of step missed our check against measurements. Against 3 measured activation energies of hydrides' and HCl's sticking on Si(001) and Ge(001), with zero-point terms added and the lowest of our mechanisms for each, r²SCAN+rVV10 was off by 0.33 eV on average (98% of their mean size), and too low in each. On the same structures the error was 0.26 eV (77%) in HSE06-D3(BJ), 0.21 eV (62%) in rev-vdW-DF2, 0.19 eV (57%) in RPBE. An apparent activation energy of sticking is only a rough measure of the saddle's energy from the gas. RPBE has no dispersion term, so can put a state that dispersion binds, as it does a large adsorbed molecule, far too high. The methods' agreement is therefore also counted without it."], "members": [{"member": "at neighbouring atoms of two dimers in one row (bare Ge and bare Ge)", "note": "Its own record lists a doubt.", "r²SCAN+rVV10": 0.84, "HSE06-D3(BJ)": 0.97, "rev-vdW-DF2": 0.86, "RPBE": 0.9}, {"member": "at the two atoms of one dimer (bare Ge and bare Ge)", "note": "Its own record lists a doubt.", "r²SCAN+rVV10": 1.06, "HSE06-D3(BJ)": 1.19, "rev-vdW-DF2": 1.1, "RPBE": 1.1}], "agreement": {"margin": 0.03, "all methods but RPBE": {"on_each_member's_sign": {"agree": 2, "disagree": 0}, "on_each_pair's_order": {"agree": 1, "disagree": 0}}, "all methods": {"on_each_member's_sign": {"agree": 2, "disagree": 0}, "on_each_pair's_order": {"agree": 1, "disagree": 0}}, "HSE06-D3(BJ) against r²SCAN+rVV10": {"on_each_member's_sign": {"agree": 2, "disagree": 0}, "on_each_pair's_order": {"agree": 1, "disagree": 0}, "mean_difference": 0.13, "mean_absolute_difference_as_percent_of_the_mean_size": 13.7, "mean_absolute_difference_in_changes_between_members_as_percent_of_their_mean_size": 0.0}, "rev-vdW-DF2 against r²SCAN+rVV10": {"on_each_member's_sign": {"agree": 2, "disagree": 0}, "on_each_pair's_order": {"agree": 1, "disagree": 0}, "mean_difference": 0.03, "mean_absolute_difference_as_percent_of_the_mean_size": 3.2, "mean_absolute_difference_in_changes_between_members_as_percent_of_their_mean_size": 9.1}, "RPBE against r²SCAN+rVV10": {"on_each_member's_sign": {"agree": 2, "disagree": 0}, "on_each_pair's_order": {"agree": 1, "disagree": 0}, "mean_difference": 0.05, "mean_absolute_difference_as_percent_of_the_mean_size": 5.3, "mean_absolute_difference_in_changes_between_members_as_percent_of_their_mean_size": 9.1}}}, {"quantity": "the saddle's energy from the gas, in eV", "methods_and_checks": ["Plane-wave PAW DFT on slabs in the DFT code, with no zero-point terms. A learned potential proposed the structures, r²SCAN+rVV10 converged them, and any other method is a single point on those. This sort of step missed our check against measurements. Against 3 measured activation energies of hydrides' and HCl's sticking on Si(001) and Ge(001), with zero-point terms added and the lowest of our mechanisms for each, r²SCAN+rVV10 was off by 0.33 eV on average (98% of their mean size), and too low in each. On the same structures the error was 0.26 eV (77%) in HSE06-D3(BJ), 0.21 eV (62%) in rev-vdW-DF2, 0.19 eV (57%) in RPBE. An apparent activation energy of sticking is only a rough measure of the saddle's energy from the gas. RPBE has no dispersion term, so can put a state that dispersion binds, as it does a large adsorbed molecule, far too high. The methods' agreement is therefore also counted without it."], "members": [{"member": "at neighbouring atoms of two dimers in one row (bare Ge and bare Ge)", "note": "Its own record lists a doubt.", "r²SCAN+rVV10": -0.44, "HSE06-D3(BJ)": -0.45, "rev-vdW-DF2": -0.25, "RPBE": 0.21}, {"member": "at the two atoms of one dimer (bare Ge and bare Ge)", "note": "Its own record lists a doubt.", "r²SCAN+rVV10": -0.24, "HSE06-D3(BJ)": -0.22, "rev-vdW-DF2": -0.03, "RPBE": 0.4}], "agreement": {"margin": 0.03, "all methods but RPBE": {"on_each_member's_sign": {"agree": 1, "disagree": 0, "too_close_to_tell": 1}, "on_each_pair's_order": {"agree": 1, "disagree": 0}}, "all methods": {"on_each_member's_sign": {"agree": 0, "disagree": 2}, "on_each_pair's_order": {"agree": 1, "disagree": 0}}, "HSE06-D3(BJ) against r²SCAN+rVV10": {"on_each_member's_sign": {"agree": 2, "disagree": 0}, "on_each_pair's_order": {"agree": 1, "disagree": 0}, "mean_difference": 0.005, "mean_absolute_difference_as_percent_of_the_mean_size": 4.4, "mean_absolute_difference_in_changes_between_members_as_percent_of_their_mean_size": 15.0}, "rev-vdW-DF2 against r²SCAN+rVV10": {"on_each_member's_sign": {"agree": 1, "disagree": 0, "too_close_to_tell": 1}, "on_each_pair's_order": {"agree": 1, "disagree": 0}, "mean_difference": 0.2, "mean_absolute_difference_as_percent_of_the_mean_size": 58.8, "mean_absolute_difference_in_changes_between_members_as_percent_of_their_mean_size": 10.0}, "RPBE against r²SCAN+rVV10": {"on_each_member's_sign": {"agree": 0, "disagree": 2}, "on_each_pair's_order": {"agree": 1, "disagree": 0}, "mean_difference": 0.645, "mean_absolute_difference_as_percent_of_the_mean_size": 189.7, "mean_absolute_difference_in_changes_between_members_as_percent_of_their_mean_size": 5.0}}}, {"quantity": "the adsorption energy, in eV", "methods_and_checks": ["Plane-wave PAW DFT on slabs in the DFT code, with no zero-point terms. A learned potential proposed the structures, r²SCAN+rVV10 converged them, and any other method is a single point on those. This sort of step missed our check against measurements. Against 3 measured activation energies of hydrides' and HCl's sticking on Si(001) and Ge(001), with zero-point terms added and the lowest of our mechanisms for each, r²SCAN+rVV10 was off by 0.33 eV on average (98% of their mean size), and too low in each. On the same structures the error was 0.26 eV (77%) in HSE06-D3(BJ), 0.21 eV (62%) in rev-vdW-DF2, 0.19 eV (57%) in RPBE. An apparent activation energy of sticking is only a rough measure of the saddle's energy from the gas. RPBE has no dispersion term, so can put a state that dispersion binds, as it does a large adsorbed molecule, far too high. The methods' agreement is therefore also counted without it."], "members": [{"member": "at neighbouring atoms of two dimers in one row (bare Ge and bare Ge)", "note": "Its own record lists a doubt.", "r²SCAN+rVV10": -1.29, "HSE06-D3(BJ)": -1.41, "rev-vdW-DF2": -1.12, "RPBE": -0.68}, {"member": "at the two atoms of one dimer (bare Ge and bare Ge)", "note": "Its own record lists a doubt.", "r²SCAN+rVV10": -1.29, "HSE06-D3(BJ)": -1.42, "rev-vdW-DF2": -1.13, "RPBE": -0.7}], "agreement": {"margin": 0.03, "all methods but RPBE": {"on_each_member's_sign": {"agree": 2, "disagree": 0}, "on_each_pair's_order": {"agree": 0, "disagree": 0, "too_close_to_tell": 1}}, "all methods": {"on_each_member's_sign": {"agree": 2, "disagree": 0}, "on_each_pair's_order": {"agree": 0, "disagree": 0, "too_close_to_tell": 1}}, "HSE06-D3(BJ) against r²SCAN+rVV10": {"on_each_member's_sign": {"agree": 2, "disagree": 0}, "on_each_pair's_order": {"agree": 0, "disagree": 0, "too_close_to_tell": 1}, "mean_difference": -0.125, "mean_absolute_difference_as_percent_of_the_mean_size": 9.7, "mean_absolute_difference_in_changes_between_members_as_percent_of_their_mean_size": null}, "rev-vdW-DF2 against r²SCAN+rVV10": {"on_each_member's_sign": {"agree": 2, "disagree": 0}, "on_each_pair's_order": {"agree": 0, "disagree": 0, "too_close_to_tell": 1}, "mean_difference": 0.165, "mean_absolute_difference_as_percent_of_the_mean_size": 12.8, "mean_absolute_difference_in_changes_between_members_as_percent_of_their_mean_size": null}, "RPBE against r²SCAN+rVV10": {"on_each_member's_sign": {"agree": 2, "disagree": 0}, "on_each_pair's_order": {"agree": 0, "disagree": 0, "too_close_to_tell": 1}, "mean_difference": 0.6, "mean_absolute_difference_as_percent_of_the_mean_size": 46.5, "mean_absolute_difference_in_changes_between_members_as_percent_of_their_mean_size": null}}}, {"quantity": "the reaction energy, in eV", "methods_and_checks": ["Plane-wave PAW DFT on slabs in the DFT code, with no zero-point terms. A learned potential proposed the structures, r²SCAN+rVV10 converged them, and any other method is a single point on those. This sort of step missed our check against measurements. Against 3 measured activation energies of hydrides' and HCl's sticking on Si(001) and Ge(001), with zero-point terms added and the lowest of our mechanisms for each, r²SCAN+rVV10 was off by 0.33 eV on average (98% of their mean size), and too low in each. On the same structures the error was 0.26 eV (77%) in HSE06-D3(BJ), 0.21 eV (62%) in rev-vdW-DF2, 0.19 eV (57%) in RPBE. An apparent activation energy of sticking is only a rough measure of the saddle's energy from the gas. RPBE has no dispersion term, so can put a state that dispersion binds, as it does a large adsorbed molecule, far too high. The methods' agreement is therefore also counted without it."], "members": [{"member": "at neighbouring atoms of two dimers in one row (bare Ge and bare Ge)", "note": "Its own record lists a doubt.", "r²SCAN+rVV10": -1.53, "HSE06-D3(BJ)": -1.54, "rev-vdW-DF2": -1.04, "RPBE": -0.65}, {"member": "at the two atoms of one dimer (bare Ge and bare Ge)", "note": "Its own record lists a doubt.", "r²SCAN+rVV10": -1.66, "HSE06-D3(BJ)": -1.72, "rev-vdW-DF2": -1.34, "RPBE": -0.93}], "agreement": {"margin": 0.03, "all methods but RPBE": {"on_each_member's_sign": {"agree": 2, "disagree": 0}, "on_each_pair's_order": {"agree": 1, "disagree": 0}}, "all methods": {"on_each_member's_sign": {"agree": 2, "disagree": 0}, "on_each_pair's_order": {"agree": 1, "disagree": 0}}, "HSE06-D3(BJ) against r²SCAN+rVV10": {"on_each_member's_sign": {"agree": 2, "disagree": 0}, "on_each_pair's_order": {"agree": 1, "disagree": 0}, "mean_difference": -0.035, "mean_absolute_difference_as_percent_of_the_mean_size": 2.2, "mean_absolute_difference_in_changes_between_members_as_percent_of_their_mean_size": 38.5}, "rev-vdW-DF2 against r²SCAN+rVV10": {"on_each_member's_sign": {"agree": 2, "disagree": 0}, "on_each_pair's_order": {"agree": 1, "disagree": 0}, "mean_difference": 0.405, "mean_absolute_difference_as_percent_of_the_mean_size": 25.4, "mean_absolute_difference_in_changes_between_members_as_percent_of_their_mean_size": 130.8}, "RPBE against r²SCAN+rVV10": {"on_each_member's_sign": {"agree": 2, "disagree": 0}, "on_each_pair's_order": {"agree": 1, "disagree": 0}, "mean_difference": 0.805, "mean_absolute_difference_as_percent_of_the_mean_size": 50.5, "mean_absolute_difference_in_changes_between_members_as_percent_of_their_mean_size": 115.4}}}]}